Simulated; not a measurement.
{"formula": "Fe2CoAuN", "space_group": "P4/mmm", "property": "Bader charges", "method": {"name": "r²SCAN, with Bader's analysis of the density", "program": "our DFT code", "known_error": "In our tests on over 100 crystals, our DFT code's and VASP's mean charges of an element differed by 0.01 e in the median, and by about 0.3 e at most, in perchlorates, where our DFT code's match a calculation with all the electrons."}, "notes": ["A Bader charge is not an oxidation state: in a salt it's usually smaller, and in an alloy it also counts how the atoms share the space.", "Our own script averages the atoms' charges, and gives any maximum of the density on a bond between two like atoms of a non-metal or metalloid to those atoms.", "Electrons between the atoms, as in an electride, count as an atom's unless the density has a maximum there.", "The values leave out spin–orbit coupling.", "The remaining notes are on the crystal's structure and ground state.", "r²SCAN can give a metal moments that are too large, or that the real one lacks, and can choose the wrong order."], "values": {"mean_charges_e": {"Fe": 0.9, "Co": 0.61, "Au": -0.93, "N": -1.48}, "mean_basin_volumes_Å3": {"Fe": 9.6, "Co": 10.1, "Au": 19.9, "N": 8.6}}, "structure": {"cell": {"a": 3.866, "c": 3.871}, "sites": [["Fe", "2e", 0, 0.5, 0.5], ["Co", "1a", 0, 0, 0], ["Au", "1c", 0.5, 0.5, 0], ["N", "1b", 0, 0, 0.5]], "relaxed_in": "r²SCAN", "starting_structure": "a calculated one from the Alexandria database"}, "ground_state": {"method": "r²SCAN", "program": "our DFT code", "energy_above_hull_meV_per_atom": 89, "magnetic_order": "ferromagnetic"}, "notes_on_the_results": {"notes": ["The remaining notes are on the crystal's structure and ground state.", "The search of magnetic orders also led to another form, with space group Pmmm and 11.62 Å³ per atom, which is 3 meV per atom lower."]}, "run_times": {"this_property": ["Our DFT code, r²SCAN single point with Bader charges (5 atoms, 1,458 k-points, spin-polarised): 55 s on 4 vCPUs (AMD EPYC)."]}}